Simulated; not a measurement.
{"material": "amorphous SiO₂/largely crystalline HfO₂ with an oxide layer of 75% Ta and 25% Nb", "family": "dipole layers between amorphous silica and largely crystalline hafnia", "design": {"dopant": "Ta", "codopant": "Nb", "share": 25}, "added_cations_1e14_per_cm2": {"Nb": 1.81, "Ta": 5.44}, "method": "Learned potentials made this structure. NEP89 quenched the two films, and PET-MAD relaxed them, and then, with every mass set to 25 u, melted the middle of the stack at 5000 K, held it at 3200 K for 4.5 ps, cooled it to 1400 K in 9 ps and then to 100 K, and relaxed it. r²SCAN at 500 eV (PAW, Γ point, dipole correction) then relaxed it for up to 12 steps, towards 0.12 eV/Å. Atoms tagged 0 stayed where the potentials put them, and those tagged 2 moved as one body. The undoped stacks' and crystalline oxides' values were calculated beforehand in the DFT code, with the same PAW files. A threshold shift is the vacuum step of a blank, which is the same stack with a layer of HfO₂, less this stack's.", "check_against_measurements": "This method missed its check: for six elements, differences between mean shifts were 0.32 V off, where 0.25 was allowed and predicting no change gives 0.44. That supports a large change's direction, and not its size. The other quantities are unchecked. No measured shift was compared for Nb.", "limits": "There is no silicon channel, gate metal or fixed charge, and the layer was put at the interface by hand. The potentials have no explicit long-range electrostatics. PET-MAD's energies favour large dipoles more than r²SCAN's do, so it probably exaggerates differences between layers. The slab's free faces can set its gap. The melt's height is fixed by an assumed volume for each oxide, which the added thickness mostly repeats.", "note": "This is one small glass. Its step scatters from glass to glass by 0.6 to 1.2 V, depending on the layer, so only the mean of many is a prediction. A state's shares are as the DFT code divides it among the atoms, and another division would give other shares.", "zero_of_the_shifts": "The blank only adds HfO₂ to HfO₂, which should shift nothing, yet its vacuum step lies 0.26 ± 0.05 V from that of the stack with no layer, for an unknown cause. So the zero of these shifts is unsure by about that much, and those from the blank were mostly more negative than the measured ones. This layer's mean shift is negative from the blank and positive from the stack with no layer, so the calculation doesn't show which way it moves a threshold.", "threshold_shift_of_all_cells_V": {"mean": -0.196, "standard_error": 0.076, "cells": 127, "mean_from_the_stack_with_no_layer": 0.067}, "r2SCAN": {"vacuum_step_hafnia_less_silica_eV": -0.029, "slab_gap_eV": 3.046, "highest_filled_state_shares": {"O": 0.94, "Si": 0.0, "Hf": 0.06, "Ta": 0.0, "Nb": 0.0}, "lowest_empty_state_shares": {"O": 0.54, "Si": 0.45, "Hf": 0.0, "Ta": 0.0, "Nb": 0.0}, "threshold_shift_V": -1.615, "largest_force_left_eV_per_angstrom": 0.824, "dopants": {"Nb": {"effective_coordination_number": 4.85, "oxygen_bond_angstrom": 1.941, "share_of_its_oxygens_on_Si": 0.0, "share_of_its_oxygens_on_Hf": 0.73}, "Ta": {"effective_coordination_number": 5.36, "oxygen_bond_angstrom": 1.966, "share_of_its_oxygens_on_Si": 0.28, "share_of_its_oxygens_on_Hf": 0.59}}, "Si_O_Si_bridges": 42, "oxygens_on_one_Si": 11, "O_O_bonds": 0}, "structure_from_the_learned_potentials": {"cell_angstrom": [10.5, 10.5, 29.0], "elements": "O Si Si O O Si Si O O Si O O Si O O O O O Si O O O O O O O O O Si O O Si O O O Si Si O O O Si O O O Si O O Si O O Si Si Si O Si O O O O Si O O Si Si Si O Si Si O O O O O O Hf O Hf Hf O O O O Hf Hf O Hf O O O O O O Hf Hf O O Hf Hf O O Hf O O Hf Hf O O O O Hf Hf O O Hf O O Hf O O O O O Hf O O Hf O Hf O Hf O O O O Hf O O O Hf O O O O Hf O O Ta O Ta O O O O O O O Nb O O Nb O O O O O O O Ta O Ta Ta Ta", "tags": "0111010000010110100011110101010100000000111101111010001110010101110110011122112221212211122212112211221222211112112111221212121112222212112211211111111111111111111111111111", "positions_angstrom": [[0.079, 10.281, 7.366], [8.375, 2.506, 12.606], [9.017, 7.616, 15.491], [0.791, 3.552, 9.508], [1.404, 2.57, 7.162], [6.19, 3.596, 8.543], [5.028, 10.358, 6.73], [2.867, 2.865, 5.052], [10.083, 4.404, 7.386], [9.795, 4.608, 5.774], [2.537, 8.238, 8.134], [6.965, 2.242, 11.808], [1.362, 2.436, 5.541], [7.396, 6.316, 12.911], [3.871, 9.007, 10.6], [9.0, 10.304, 5.207], [9.718, 7.854, 11.412], [5.268, 10.115, 8.309], [1.043, 3.939, 7.962], [8.203, 4.44, 5.423], [6.045, 10.476, 10.638], [5.613, 5.478, 11.313], [4.036, 2.077, 14.261], [8.794, 9.509, 9.517], [4.459, 1.349, 6.427], [10.019, 10.343, 11.938], [0.972, 0.906, 5.15], [5.809, 7.716, 9.603], [0.024, 10.211, 5.728], [10.104, 5.552, 12.151], [4.045, 9.175, 6.197], [5.783, 1.562, 10.966], [6.815, 3.069, 7.206], [0.403, 8.743, 5.207], [2.076, 5.134, 7.567], [9.358, 0.05, 8.418], [3.682, 5.298, 7.789], [0.218, 3.483, 5.014], [10.279, 6.094, 5.324], [7.656, 1.917, 5.087], [5.478, 6.136, 9.861], [0.759, 9.124, 9.765], [9.326, 6.34, 14.506], [1.477, 1.76, 11.196], [0.621, 7.326, 5.947], [4.028, 5.552, 9.335], [1.812, 7.328, 12.152], [5.225, 9.31, 9.782], [8.475, 1.274, 13.668], [2.228, 7.192, 5.737], [9.927, 9.295, 10.732], [4.264, 2.882, 5.898], [7.805, 0.562, 5.952], [8.265, 0.832, 7.497], [0.177, 2.288, 10.387], [5.798, 2.462, 9.527], [6.444, 5.119, 8.891], [6.435, 10.212, 5.948], [4.238, 3.925, 7.155], [8.816, 5.535, 13.2], [4.31, 6.599, 7.035], [0.942, 6.565, 9.879], [3.308, 7.849, 6.746], [0.43, 6.764, 11.443], [1.114, 7.827, 8.836], [10.01, 1.236, 9.358], [7.058, 3.302, 5.635], [5.776, 6.171, 12.802], [2.578, 3.665, 12.946], [5.545, 3.432, 5.018], [0.199, 7.421, 7.532], [9.544, 2.668, 11.479], [5.001, 3.866, 20.094], [1.751, 0.301, 20.282], [4.37, 3.817, 22.46], [0.488, 3.82, 23.935], [5.706, 9.016, 19.815], [8.956, 7.209, 18.444], [5.785, 5.572, 21.978], [3.256, 5.566, 22.172], [2.93, 0.315, 23.983], [4.756, 7.286, 20.38], [7.034, 2.066, 23.561], [9.054, 3.961, 18.201], [8.507, 5.567, 22.173], [7.034, 9.065, 23.561], [2.573, 7.761, 16.66], [7.529, 10.291, 17.212], [1.535, 1.18, 17.934], [8.179, 7.315, 23.985], [5.739, 3.82, 23.933], [5.783, 2.07, 21.975], [3.734, 3.932, 18.26], [1.785, 9.064, 23.562], [6.451, 1.944, 15.806], [4.571, 1.887, 18.087], [1.784, 5.566, 23.563], [4.371, 7.317, 22.462], [1.896, 5.466, 15.194], [10.475, 3.568, 16.424], [1.784, 2.066, 23.561], [0.489, 0.319, 23.934], [4.448, 0.298, 20.266], [9.622, 3.817, 22.461], [9.621, 7.318, 22.461], [0.488, 7.321, 23.937], [0.534, 2.07, 21.977], [4.987, 7.565, 12.55], [9.787, 0.394, 20.363], [3.352, 4.173, 14.687], [6.145, 5.826, 19.892], [3.257, 9.066, 22.173], [5.302, 5.484, 18.126], [7.46, 0.261, 15.366], [8.18, 0.315, 23.984], [9.89, 0.675, 15.75], [6.178, 5.442, 16.3], [9.867, 3.582, 20.207], [2.929, 7.313, 23.985], [3.256, 2.068, 22.172], [9.86, 2.002, 18.155], [8.506, 9.067, 22.173], [3.044, 10.49, 18.672], [2.93, 3.816, 23.986], [9.598, 9.258, 18.52], [9.62, 0.317, 22.46], [6.958, 0.17, 19.957], [5.808, 1.929, 19.819], [4.609, 9.168, 18.154], [4.37, 0.317, 22.46], [5.738, 0.321, 23.934], [0.535, 5.571, 21.978], [8.506, 2.068, 22.171], [5.738, 7.32, 23.936], [8.486, 0.584, 18.706], [0.535, 9.07, 21.977], [7.885, 7.137, 16.583], [2.388, 3.173, 19.484], [7.035, 5.566, 23.562], [5.785, 9.07, 21.978], [7.129, 7.706, 19.378], [1.896, 8.784, 18.891], [8.18, 3.816, 23.985], [0.768, 2.138, 19.85], [4.327, 1.83, 11.55], [5.172, 5.302, 14.067], [10.354, 10.463, 13.92], [2.462, 5.402, 17.898], [4.629, 1.536, 15.985], [3.355, 0.101, 16.508], [8.002, 5.434, 19.235], [9.993, 7.539, 20.289], [4.742, 3.933, 16.256], [10.271, 5.689, 17.963], [8.64, 9.04, 14.721], [1.193, 1.418, 14.106], [0.758, 1.962, 16.355], [7.462, 2.483, 18.917], [7.728, 4.401, 16.738], [4.132, 8.685, 16.076], [5.467, 10.238, 15.315], [3.474, 8.473, 14.331], [5.354, 7.341, 16.014], [0.811, 9.04, 14.16], [2.873, 10.33, 12.644], [10.32, 7.674, 16.486], [8.39, 3.966, 13.353], [3.275, 8.52, 12.456], [2.613, 2.821, 16.196], [0.441, 9.233, 19.934], [1.344, 6.334, 16.747], [2.71, 1.779, 12.635]]}, "structure_after_r2SCAN": {"cell_angstrom": [10.5, 10.5, 29.0], "elements": "O Si Si O O Si Si O O Si O O Si O O O O O Si O O O O O O O O O Si O O Si O O O Si Si O O O Si O O O Si O O Si O O Si Si Si O Si O O O O Si O O Si Si Si O Si Si O O O O O O Hf O Hf Hf O O O O Hf Hf O Hf O O O O O O Hf Hf O O Hf Hf O O Hf O O Hf Hf O O O O Hf Hf O O Hf O O Hf O O O O O Hf O O Hf O Hf O Hf O O O O Hf O O O Hf O O O O Hf O O Ta O Ta O O O O O O O Nb O O Nb O O O O O O O Ta O Ta Ta Ta", "tags": "0111010000010110100011110101010100000000111101111010001110010101110110011122112221212211122212112211221222211112112111221212121112222212112211211111111111111111111111111111", "positions_angstrom": [[0.079, 10.281, 7.366], [8.626, 2.533, 12.63], [9.702, 7.754, 15.231], [0.854, 3.546, 9.503], [1.404, 2.57, 7.162], [6.634, 3.617, 8.656], [5.028, 10.358, 6.73], [2.867, 2.865, 5.052], [10.083, 4.404, 7.386], [9.795, 4.608, 5.774], [2.537, 8.238, 8.134], [7.173, 1.953, 12.115], [1.362, 2.436, 5.541], [7.607, 6.425, 12.752], [3.893, 9.014, 10.551], [9.0, 10.304, 5.207], [9.948, 7.866, 11.477], [5.268, 10.115, 8.309], [1.043, 3.939, 7.962], [8.203, 4.44, 5.423], [6.198, 10.401, 10.626], [5.827, 5.483, 11.213], [4.505, 2.128, 13.937], [8.853, 9.466, 9.505], [4.459, 1.349, 6.427], [10.028, 10.43, 11.818], [0.972, 0.906, 5.15], [5.876, 7.738, 9.531], [0.024, 10.211, 5.728], [10.251, 5.497, 11.995], [4.045, 9.175, 6.197], [6.118, 1.492, 10.985], [6.815, 3.069, 7.206], [0.403, 8.743, 5.207], [2.076, 5.134, 7.567], [9.358, 0.05, 8.418], [3.682, 5.298, 7.789], [0.218, 3.483, 5.014], [10.279, 6.094, 5.324], [7.656, 1.917, 5.087], [5.575, 6.159, 9.787], [0.812, 9.136, 9.733], [9.579, 6.394, 14.313], [1.662, 1.658, 11.051], [0.621, 7.326, 5.947], [4.129, 5.544, 9.312], [2.073, 7.142, 12.058], [5.261, 9.309, 9.776], [9.079, 1.403, 13.712], [2.228, 7.192, 5.737], [10.003, 9.276, 10.715], [4.264, 2.882, 5.898], [7.805, 0.562, 5.952], [8.265, 0.832, 7.497], [0.309, 2.238, 10.347], [6.675, 2.451, 9.693], [6.607, 5.183, 8.825], [6.435, 10.212, 5.948], [4.238, 3.925, 7.155], [8.994, 5.586, 13.053], [4.31, 6.599, 7.035], [0.998, 6.55, 9.807], [3.308, 7.849, 6.746], [0.644, 6.727, 11.408], [1.133, 7.829, 8.818], [10.033, 1.252, 9.322], [7.058, 3.302, 5.635], [5.983, 6.273, 12.646], [2.974, 3.709, 12.677], [5.545, 3.432, 5.018], [0.199, 7.421, 7.532], [9.695, 2.696, 11.425], [5.627, 3.94, 19.821], [2.38, 0.378, 20.02], [5.011, 3.915, 22.173], [1.129, 3.917, 23.648], [6.303, 9.109, 19.567], [9.477, 7.264, 18.35], [6.426, 5.67, 21.69], [3.897, 5.664, 21.885], [3.571, 0.413, 23.696], [5.325, 7.384, 20.082], [7.675, 2.164, 23.274], [9.592, 4.034, 17.873], [9.148, 5.665, 21.886], [7.676, 9.163, 23.274], [3.382, 7.606, 16.618], [8.093, 10.364, 16.92], [2.134, 1.299, 17.705], [8.82, 7.413, 23.698], [6.38, 3.918, 23.646], [6.424, 2.167, 21.688], [4.3, 3.952, 18.048], [2.426, 9.162, 23.275], [6.933, 1.947, 15.493], [5.122, 1.918, 17.818], [2.425, 5.663, 23.276], [5.012, 7.415, 22.175], [2.398, 5.525, 14.91], [10.933, 3.584, 16.07], [2.425, 2.164, 23.274], [1.13, 0.417, 23.647], [5.083, 0.382, 19.991], [10.263, 3.914, 22.174], [10.262, 7.416, 22.174], [1.129, 7.419, 23.65], [1.175, 2.168, 21.69], [5.093, 7.587, 12.408], [10.412, 0.481, 20.054], [3.77, 4.175, 14.402], [6.672, 5.89, 19.605], [3.898, 9.164, 21.886], [5.79, 5.554, 17.832], [7.848, 0.24, 15.092], [8.821, 0.413, 23.696], [10.632, 0.521, 15.583], [6.563, 5.414, 15.985], [10.484, 3.69, 19.848], [3.57, 7.411, 23.698], [3.897, 2.166, 21.885], [10.443, 2.069, 17.845], [9.147, 9.165, 21.886], [3.662, 10.634, 18.409], [3.571, 3.914, 23.699], [10.225, 9.301, 18.229], [10.261, 0.415, 22.172], [7.59, 0.252, 19.658], [6.437, 2.003, 19.528], [5.244, 9.272, 17.871], [5.011, 0.415, 22.173], [6.379, 0.419, 23.646], [1.176, 5.669, 21.691], [9.148, 2.166, 21.884], [6.379, 7.418, 23.649], [9.109, 0.626, 18.397], [1.176, 9.168, 21.69], [8.719, 7.552, 16.495], [3.051, 3.181, 19.349], [7.676, 5.663, 23.275], [6.426, 9.168, 21.691], [7.702, 7.76, 19.215], [2.511, 8.902, 18.569], [8.821, 3.913, 23.698], [1.366, 2.229, 19.578], [4.608, 1.998, 11.147], [5.484, 5.334, 13.902], [10.805, 10.533, 13.675], [2.915, 5.235, 17.606], [5.084, 1.59, 15.665], [3.9, 0.131, 16.243], [8.538, 5.461, 18.973], [10.657, 7.619, 20.03], [5.215, 3.878, 15.997], [10.781, 5.852, 17.577], [9.336, 9.158, 14.386], [1.602, 1.504, 13.833], [1.277, 1.997, 16.109], [8.052, 2.54, 18.55], [8.215, 4.594, 16.44], [4.768, 8.677, 15.922], [5.948, 10.221, 14.986], [3.816, 8.503, 14.302], [6.104, 7.424, 15.659], [1.541, 9.299, 13.238], [3.593, 10.506, 12.585], [11.242, 7.791, 15.75], [8.495, 4.035, 13.261], [3.349, 8.617, 12.481], [3.105, 2.802, 15.888], [1.083, 9.328, 19.647], [1.934, 6.381, 16.479], [3.071, 1.827, 12.354]]}, "run_times": ["melt and quench of 2 cells with the learned potential PET-MAD, 64 runs (172 atoms): 3,466 to 6,627 s each on 4 vCPUs (AMD EPYC, Intel Xeon).", "r²SCAN relaxation, 128 runs (172 atoms): 137 to 808 s each on 16 vCPUs (AMD EPYC, Intel Xeon).", "HSE06 single point, 4 runs (172 atoms): 474 to 618 s each on 16 vCPUs (AMD EPYC)."]}